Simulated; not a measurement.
{"formula": "Sc3MgFe8", "space_group": "R3m", "property": "orbital make-up of the electronic states", "method": {"name": "r²SCAN, with Löwdin's projections of the states", "program": "our DFT code", "known_error": "In our tests on 61 crystals, our DFT code and VASP agreed within 0.05 eV on a centre and 1 point on a share nine times in ten, but another choice of orbitals often changes a share by 10 to 60% of itself, and typically moves a centre by 0.1 eV, or by 0.3 for an early metal's d and 0.7 for a metal's p."}, "notes": ["Our DFT code projects the states on free atoms' orbitals, made orthogonal by Löwdin's method, and our own script averages over energy, so counts and shares are approximate.", "A shell's centre is the mean energy of the middle 80% of its filled states, over all its element's atoms, and its marks are the means around their 10% and 90% points. Its count includes its share of the bonds, so a formally empty shell has one too.", "Energies are from the Fermi level, and states are counted down to −12 eV, or −17 for Sc 3d. A shell may have gaps between its marks, so its centre is a mean and needn't be a level. Weight in a distant band can pull a mark far out, and the centre too.", "Densities of states are of both spins, and are converged to about 5%, except beside narrow peaks and in dips. Those at the Fermi level are averaged over about 0.1 eV, so beside a steep edge they take in its tail.", "The rest of the states lies in shells that aren't named, such as most elements' outer s, or in no orbital, as between the atoms. Most metals' empty p shells aren't projected on, so their neighbours' counts and shares take in part of that weight.", "The d shell of Sc is wide enough to take in part of the neighbours' states, so its weight in the filled states and at the Fermi level can be too high.", "The remaining notes are on the crystal's structure and ground state.", "r²SCAN puts the magnetic metals Cr, Fe and Co too low in energy beside many of their compounds, so one that has been made can seem unstable, most of all where that element is among its competing phases.", "r²SCAN can give a metal moments that are too large, or that the real one lacks, and can choose the wrong order."], "structure": {"cell": {"a": 4.986, "c": 24.427}, "sites": [["Sc", "3a", 0, 0, 0], ["Sc", "3a", 0, 0, 0.1255], ["Sc", "3a", 0, 0, 0.5014], ["Mg", "3a", 0, 0, 0.626], ["Fe", "3a", 0, 0, 0.314], ["Fe", "3a", 0, 0, 0.813], ["Fe", "9b", 0.1656, 0.8344, 0.3964], ["Fe", "9b", 0.1666, 0.8334, 0.8962]], "relaxed_in": "r²SCAN", "starting_structure": "a guess, made by putting other elements into a known structure and scaling its cell"}, "values": {"filled_shells": {"Sc 3d": {"electrons_per_atom": 2.0, "centre_eV": -1.6, "lower_mark_eV": -3.8, "upper_mark_eV": -0.3}, "Fe 3d": {"electrons_per_atom": 6.8, "centre_eV": -2.19, "lower_mark_eV": -3.8, "upper_mark_eV": -0.6}}, "states_at_the_fermi_level_per_eV_per_atom": 0.53, "mean_states_per_eV_per_atom_in_ranges_from_the_fermi_level": {"−1.5 to 0 eV": 1.33, "−0.3 to 0 eV": 0.8, "0 to 0.3 eV": 0.64, "0 to 1.5 eV": 0.6}, "shares_at_the_fermi_level_percent": {"Fe 3d": 58, "Sc 3d": 19, "the rest": 23}, "states_at_the_fermi_level_per_eV_per_atom_of_its_element": {"Sc 3d": 0.41, "Fe 3d": 0.46}}, "ground_state": {"method": "r²SCAN", "program": "our DFT code", "energy_above_hull_meV_per_atom": 39, "magnetic_order": "ferrimagnetic"}, "notes_on_the_results": {"notes": ["Within 1.5 eV of the Fermi level the density of states, per eV and atom and averaged over about 0.1 eV, is highest (2.09) at −0.70 eV. It stays above half of that from −1.28 to −0.33 eV. Within 1.5 eV of the Fermi level it is lowest (0.42) at +0.50 eV."]}, "run_times": {"this_property": ["Our DFT code, r²SCAN single point with density of states (12 atoms, 8×8×8 k-mesh, 16×16×16 k-mesh for the density of states, spin-polarised): 3.3 min on 16 vCPUs (AMD EPYC)."]}}